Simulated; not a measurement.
{"formula": "LiTlCd2Br6", "space_group": "C2/c", "property": "relaxed structure and formation energy", "method": {"name": "r²SCAN+rVV10", "program": "our DFT code"}, "notes": ["The values with spin–orbit coupling rest on a further run, with no atom moved. All the others leave it out. In our tests on six compounds, our DFT code and VASP differed by 0.01 eV per atom on average in the coupling's effect on the formation energy.", "The hull is built from a list of measured and predicted phases of these elements, in the same method. Most of those were relaxed by a learned potential and then loosely by DFT, which in a few left the potential's cell as it was.", "Without spin–orbit coupling, which lowers free atoms of Tl, Pb, Bi and Po, the cohesive energy is too high.", "A label such as Br1 counts that element's sites, in the structure's order.", "The formation energy is relative to bcc Li, hcp Tl, hcp Cd and solid Br₂.", "Our list of phases has no other structure of this formula, so none was compared.", "Without spin–orbit coupling, the gap in r²SCAN+rVV10 of a halide of Tl or Pb is typically about 10% too narrow."], "values": {"formation_energy_eV_per_atom": -1.079, "energy_above_hull_meV_per_atom": 100, "cohesive_energy_eV_per_atom": 2.63, "band_gap_eV": 2.96, "gap_is_direct": true, "least_direct_gap_eV": 2.96, "density_g_per_cm3": 4.64, "volume_Å3_per_atom": 32.78, "magnetic_order": "none", "formation_energy_with_spin_orbit_eV_per_atom": -1.058, "band_gap_with_spin_orbit_eV": 2.94, "least_direct_gap_with_spin_orbit_eV": 2.94, "dimensions_of_bonding": 3, "is_polar": false, "nearest_neighbours_Å": {"Li–Br": 2.48, "Cd–Br": 2.58, "Tl–Br": 3.23}, "neighbours": {"Li": "4 Br (2 at 2.48 and 2 at 2.59 Å) [LiBr₄, with angles of 97, 106, 109 and 135°]", "Tl": "8 Br at 3.23 to 3.69 Å", "Cd": "4 Br at 2.58 to 2.67 Å [CdBr₄ tetrahedron, angles 102 to 120°]", "Br1": "1 Li at 2.59 Å, 1 Cd at 2.60 Å and 2 Tl at 3.29 and 3.37 Å", "Br2": "1 Li at 2.48 Å, 1 Cd at 2.58 Å and 1 Tl at 3.23 Å", "Br3": "2 Cd at 2.64 and 2.67 Å (109° apart) and 1 Tl at 3.69 Å"}, "shortest_distances_of_other_pairs_Å": {"Li–Tl": 3.96}, "lowest_mixture_of_other_formulas": [{"formula": "TlCdBr3", "space_group": "Pnma", "share_of_atoms": 0.5, "formation_energy_eV_per_atom": -1.033, "structure_is_from": "the Materials Project"}, {"formula": "CdBr2", "space_group": "P6_3mc", "share_of_atoms": 0.3, "formation_energy_eV_per_atom": -1.048, "structure_is_from": "the Materials Project"}, {"formula": "LiBr", "space_group": "Fm-3m", "share_of_atoms": 0.2, "formation_energy_eV_per_atom": -1.736, "structure_is_from": "the Materials Project"}], "energy_above_that_mixture_meV_per_atom": 100}, "structure": {"cell": {"a": 14.273, "b": 12.453, "c": 7.903, "beta": 111.02}, "sites": [["Li", "4e", 0, 0.1797, 0.25], ["Tl", "4e", 0, 0.8421, 0.25], ["Cd", "8f", 0.1874, 0.4315, 0.704], ["Br", "8f", 0.1179, 0.0551, 0.1544], ["Br", "8f", 0.1292, 0.2555, 0.5245], ["Br", "8f", 0.1231, 0.4056, 0.9792]], "relaxed_in": "r²SCAN+rVV10", "before_relaxation": {"source": "a calculated one from the Alexandria database", "space_group": "C2/c", "cell": {"a": 14.508, "b": 13.788, "c": 8.085, "beta": 111.15}, "sites": [["Li", "4e", 0, 0.1974, 0.25], ["Tl", "4e", 0, 0.8699, 0.25], ["Cd", "8f", 0.1895, 0.4238, 0.6874], ["Br", "8f", 0.1151, 0.0712, 0.1737], ["Br", "8f", 0.1222, 0.2551, 0.5465], ["Br", "8f", 0.1281, 0.4283, 0.9657]]}}, "notes_on_the_results": {"notes": ["DFT reaches this structure both by itself and after a learned potential has taken the relaxation's first steps. No distortion of lower symmetry was looked for, except any that an order of spins or orbitals brings, so the crystal may be unstable against one.", "Through its 4 Br, Li shares edges with 3 Tl, and corners with 4 Cd. Through its 8 Br, Tl shares edges with 3 Li, 2 Tl and 2 Cd, and corners with 6 Cd. Through its 4 Br, Cd shares an edge with 1 Tl, and corners with 2 Li, 3 Tl and 2 Cd (Cd–Br–Cd 109°).", "No moments survive from a start with parallel spins.", "The band gap is direct, at Γ."], "on_the_method": {"known_error": "On compounds with a large volume per atom in our tests, it missed measured formation enthalpies by 0.06 eV per atom and volumes by 1.7% on average. Its competing phases and elements may have used any of our builds. Put on one zero, their energies agreed within 0.13 meV per atom in nine of ten, but about one magnetic run in fifty ended in another state."}}, "run_times": {"relaxation_and_ground_state": ["The learned potential PET-MAD, first guess at the structure, which DFT may not use (20 atoms): 13 s on 4 vCPUs (AMD EPYC).", "Our DFT code, r²SCAN+rVV10 single point, 2 runs (20 atoms, spin-polarised): 12 s (18 k-points) and 12 s (12 k-points) on 16 vCPUs (Intel Xeon).", "Our DFT code, r²SCAN+rVV10 single point (20 atoms, 12 k-points): 37 s on 4 vCPUs (Intel Xeon).", "Our DFT code, r²SCAN+rVV10 relaxation, 4 runs (20 atoms): from 10 s (18 k-points, 8 steps) to 35 s (12 k-points, 6 steps) on 16 vCPUs, summing to 78 s.", "Our DFT code, r²SCAN+rVV10 single point with band energies, 2 runs (20 atoms, 18 k-points): 5 s (bands at 5 k-points) and 25 s (bands at 58 k-points) on 16 vCPUs (Intel Xeon).", "Our DFT code, r²SCAN+rVV10+SOC single point with band energies (20 atoms, 12 k-points, bands at 11 k-points): 10 s on 16 vCPUs (AMD EPYC).", "Together these used 41 vCPU-minutes."]}}